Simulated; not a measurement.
{"formula": "YS2", "space_group": "C2/m", "property": "elastic stiffness", "method": {"name": "r²SCAN, from the stresses under strains of about 1% with the atoms relaxed, at 0 K", "program": "dft", "known_error": "In our tests of r²SCAN on semiconductors and insulators without moments, the bulk modulus was typically 6% from the measured one (167 crystals), and the shear modulus 4%, mostly too high (57)."}, "notes": ["The constants are the independent ones, in Voigt's notation, with x along a and y in the plane of a and b.", "The first three moduli are a polycrystal's, as Hill's means of Reuss's and Voigt's bounds, and they give the sound speeds and the Debye temperature. The hydrostatic bulk modulus is a single crystal's, in the limit of zero pressure. The minimum conductivity is Cahill's estimate of what vibrations alone would carry in the same solid fully disordered, at high temperature, and isn't the crystal's.", "An elastically stable crystal can still have unstable vibrations.", "The remaining notes are on the crystal's structure and ground state.", "The gap in r²SCAN is typically 20 to 30% too narrow, by our tests."], "structure": {"cell": {"a": 8.836, "b": 4.281, "c": 7.324, "beta": 95.53}, "sites": [["Y", "4i", 0.1779, 0, 0.2216], ["S", "4i", 0.1365, 0, 0.8466], ["S", "4i", 0.3925, 0, 0.5449]], "relaxed_in": "r²SCAN", "starting_structure": "a calculated one from the Open Quantum Materials Database"}, "values": {"bulk_modulus_GPa": 75.9, "shear_modulus_GPa": 32.9, "young_modulus_GPa": 86.2, "poisson_ratio": 0.31, "elastically_stable": true, "elastic_constants_GPa": {"C11": 161, "C12": 60.0, "C13": 50.1, "C22": 89.4, "C23": 61.1, "C33": 105, "C44": 37.2, "C55": 48.3, "C66": 30.6, "C15": -14.8, "C25": 0.9, "C35": -0.9, "C46": 3.9}, "density_g_per_cm3": 3.69, "hydrostatic_bulk_modulus_GPa": 74.3, "bulk_modulus_bounds_GPa": [74.3, 77.6], "shear_modulus_bounds_GPa": [30.3, 35.5], "universal_anisotropy_index": 0.91, "bulk_over_shear_modulus": 2.31, "young_moduli_along_x_y_z_GPa": [115, 46.5, 63.0], "linear_compressibilities_along_x_y_z_per_TPa": [2.47, 6.35, 4.64], "longitudinal_sound_speed_km_per_s": 5.7, "transverse_sound_speed_km_per_s": 2.99, "mean_sound_speed_km_per_s": 3.34, "debye_temperature_K": 350, "minimum_lattice_thermal_conductivity_W_per_m_K": 0.8}, "measured": ["Measured on YS2 (phase not stated): density 4.35 g/cm³ (x-ray)."], "ground_state": {"method": "r²SCAN", "program": "dft", "energy_above_hull_meV_per_atom": 3, "magnetic_order": "none"}, "run_times": {"this_property": ["r²SCAN relaxation in a fixed cell for the elastic constants, 9 runs (6 atoms, 144 k-points): from 8 s (4 steps) to 31 s (5 steps) on 4 vCPUs, summing to 2.5 min."]}}